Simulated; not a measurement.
{"formula": "Ag5Br2F5", "space_group": "P-1", "property": "orbital make-up of the electronic states", "method": {"name": "r²SCAN, with Löwdin's projections of the states", "program": "our DFT code", "known_error": "In our tests on 61 crystals, our DFT code and VASP agreed within 0.05 eV on a centre and 1 point on a share nine times in ten, but another choice of orbitals often changes a share by 10 to 60% of itself, and typically moves a centre by 0.1 eV, or by 0.3 for an early metal's d and 0.7 for a metal's p."}, "notes": ["Our DFT code projects the states on free atoms' orbitals, made orthogonal by Löwdin's method, and our own script averages over energy, so counts and shares are approximate.", "A shell's centre is the mean energy of the middle 80% of its filled states, over all its element's atoms, and its marks are the means around their 10% and 90% points. Its count includes its share of the bonds, so a formally empty shell has one too.", "What a shell has below the lowest energy that is counted, as in the 2s bands of N, O and F, is left out, so its count can be short.", "Energies are from the valence-band top, and states are counted down to −12 eV. A shell may have gaps between its marks, so its centre is a mean and needn't be a level. Weight in a distant band can pull a mark far out, and the centre too.", "The shares of the highest filled and the lowest empty state are means over any states that are degenerate with them. Those within 0.3 eV can differ, since a flatter band nearby can outweigh that state.", "The rest of the states lies in shells that aren't named, such as most elements' outer s, or in no orbital, as between the atoms. Most metals' empty p shells aren't projected on, so their neighbours' counts and shares take in part of that weight.", "These states are calculated without spin–orbit coupling, which would split Br 4p.", "The remaining notes are on the crystal's structure and ground state.", "r²SCAN can choose the wrong magnetic order, or give one to a crystal that really has none."], "caution": "The crystal's structure or ground state is in some doubt; see the notes after the results.", "structure": {"cell": {"a": 3.681, "b": 5.66, "c": 10.65, "alpha": 102.78, "beta": 100.78, "gamma": 82.27}, "sites": [["Ag", "1a", 0, 0, 0], ["Ag", "2i", 0.1828, 0.4741, 0.8276], ["Ag", "2i", 0.3141, 0.2358, 0.4396], ["Br", "2i", 0.2516, 0.9046, 0.2267], ["F", "1b", 0, 0, 0.5], ["F", "2i", 0.3307, 0.3094, 0.0552], ["F", "2i", 0.328, 0.5352, 0.6196]], "relaxed_in": "r²SCAN", "starting_structure": "a calculated one from the Alexandria database"}, "values": {"filled_shells": {"Ag 4d": {"electrons_per_atom": 9.7, "centre_eV": -2.33, "lower_mark_eV": -4.6, "upper_mark_eV": -1.0}, "Br 4p": {"electrons_per_atom": 5.4, "centre_eV": -2.89, "lower_mark_eV": -5.0, "upper_mark_eV": -0.4}, "F 2p": {"electrons_per_atom": 5.7, "centre_eV": -3.81, "lower_mark_eV": -5.3, "upper_mark_eV": -1.4}}, "shares_within_0.3_eV_of_the_valence_band_top_percent": {"Ag 4d": 49, "Br 4p": 31, "F 2p": 18, "the rest": 2}, "shares_within_0.3_eV_of_the_conduction_band_bottom_percent": {"Ag 4d": 50, "F 2p": 24, "Br 4p": 23, "the rest": 3}, "shares_of_the_highest_filled_state_percent": {"Ag 4d": 43, "Br 4p": 41, "F 2p": 14, "the rest": 2}, "shares_of_the_lowest_empty_state_percent": {"Ag 4d": 48, "Br 4p": 29, "F 2p": 19, "the rest": 4}}, "ground_state": {"method": "r²SCAN", "program": "our DFT code", "energy_above_hull_meV_per_atom": 29, "magnetic_order": "antiferromagnetic"}, "notes_on_the_results": {"notes": ["The remaining notes are on the crystal's structure and ground state.", "The crystal's relaxation moved far from the starting structure.", "In r²SCAN, a gap as narrow as this crystal's is often half the real one, or less."]}, "run_times": {"this_property": ["Our DFT code, r²SCAN single point with density of states (24 atoms, 72 k-points, 480-point k-mesh for the density of states, spin-polarised): 3.3 min on 16 vCPUs (Intel Xeon)."]}}